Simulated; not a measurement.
{"formula": "NaGa2VO6", "space_group": "C2/c", "property": "effective masses", "method": {"name": "r²SCAN without spin–orbit coupling or phonons, as the bare bands' conductivity masses, averaged over each edge's carriers at 300 K", "program": "The DFT code and BoltzTraP2 26.3.1", "known_error": "We have no test on bands as narrow as its holes', whose masses depend strongly on the functional, and whose real carriers often hop as small polarons, while in our tests the electrons' masses of 12 semiconductors were 8% off HSE06's."}, "notes": ["A carrier's mass is the harmonic mean over directions.", "The distance to the next band is the least at one k-point, among the states within 0.1 eV of the edge.", "A density-of-states mass gives the effective density of states at 300 K, and can lie under the conductivity mass where a band isn't parabolic.", "Values are capped at 50 mₑ. A heavier mass is only rough, and the interpolation's noise can make it far too light.", "Coordinates of k are in the reciprocal axes of the conventional cell.", "The remaining notes are on the crystal's structure and ground state.", "In a chromate or an alkali metal's vanadate, the gap in r²SCAN can be too wide, as four were by 15 to 23% in our tests."], "structure": {"cell": {"a": 9.082, "b": 10.947, "c": 5.848, "beta": 114.77}, "sites": [["Na", "4e", 0, 0.104, 0.25], ["Ga", "8f", 0.1315, 0.4241, 0.1662], ["V", "4e", 0, 0.8143, 0.25], ["O", "8f", 0.096, 0.2653, 0.0231], ["O", "8f", 0.1186, 0.4394, 0.4729], ["O", "8f", 0.1326, 0.0898, 0.699]], "relaxed_in": "r²SCAN", "starting_structure": "a calculated one from the Alexandria database"}, "values": {"electron_mass_mₑ": 2.8, "electron_masses_by_direction_mₑ": {"at 13° from a": 2.5, "along b": 2.5, "at 13° from the normal to the ab plane": 3.4}, "electron_density_of_states_mass_mₑ": 2.4, "effective_density_of_conduction_states_at_300_K_per_cm3": 9.3e+19, "conduction_bottom_at": "zone-boundary point k = (0, 1, 0)", "distance_to_the_next_conduction_band_eV": 0.17, "hole_mass_mₑ": 22, "hole_masses_by_direction_mₑ": {"at 2° from c": 11, "at 2° from the normal to the bc plane": 38, "along b": "over 50"}, "hole_density_of_states_mass_mₑ": 20, "effective_density_of_valence_states_at_300_K_per_cm3": 2.2e+21, "valence_top_at": "near k = (0.44, 0.08, −0.24)", "distance_to_the_next_valence_band_eV": 0.0}, "ground_state": {"method": "r²SCAN", "program": "dft", "energy_above_hull_meV_per_atom": 58, "magnetic_order": "none"}, "notes_on_the_results": {"notes": ["Holes, whose edge lies at a point near k = (0.44, 0.08, −0.24): 10.7 mₑ at 2° from c, 37.8 at 2° from the normal to the bc plane and 65 along b, with a harmonic mean of 22.2. Their density-of-states mass, with all bands and valleys, is 19.6 mₑ. At the edge's own wavevector, the next band lies 0.13 eV lower. Among the states within 0.1 eV of the edge, that vertical distance falls to zero."]}, "run_times": {"this_property": ["r²SCAN single point with band energies, 5 runs (20 atoms, 36 k-points): from 10 s (bands at 64 k-points) to 27 s (bands at 320 k-points) on 16 vCPUs (Intel Xeon), summing to 93 s.", "r²SCAN single point with band energies (20 atoms, 36 k-points, bands at 1 k-point): 17 s on 4 vCPUs (Intel Xeon).", "BoltzTraP2, band interpolation and Boltzmann transport (20 atoms, 8 bands, 512 irreducible k-points): 7 s on 4 vCPUs (AMD EPYC).", "Together these used 26 vCPU-minutes."]}}